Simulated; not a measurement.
{"film": "amorphous In–Ga–Zn oxide (In:Ga:Zn = 4:1:1)", "defect": "one added H", "method": "Plane-wave PAW DFT in VASP 6.6.1, with the potentials In_d, Ga_d_GW, Zn, O and H, at 450 eV, in a periodic amorphous cell of about 72 metal atoms, made self-consistent at the one k-point (¼, ¼, ¼). Each run begins with a rough one in PBEsol, which in a charged cell gives a BRMIX warning, as it starts from neutral atoms. Every run is a single point at a structure that r²SCAN relaxed in our DFT code, in a cell that a learned potential had quenched. A defect's structure is a minimum from a search about one site. It needn't be the lowest there, nor its charge the stable one. The cell has one defect for about 100 O, and a uniform background cancels any charge. Its O are matched to the perfect film's by the least movement, which also names any vacant site, and a distance from the defect is from the nearest of that site and its H. The O K edge is the absorption of X-rays by one O's 1s electron, in the dipole approximation, as the mean of three polarisations. The cell is made self-consistent, without spin, with a whole 1s electron or half of one taken from that O and from the cell, in the meta-GGA r²SCAN or LAK. With that density held, the empty levels are found at four special k-points. A line's energy is its level, plus the cost in total energy of the whole hole in the same functional, plus one constant for each method, which puts crystalline ZnO's highest peak at 537.6 eV, the median of seven published spectra, which span 1.1 eV. Lines are Gaussians, 1 eV wide at half height, and there are no vibrations or excitations of a second electron. Everything is for 528 to 548 eV. The edge is where the cross-section first reaches 0.25 Mb, the mean energy is weighted by it, and a peak is a maximum that stands out by 3% of the highest. An initial-state shift is the depth of r²SCAN's 1s level with no hole, less the mean in the perfect cell. For that, the levels of the half of the atoms that lie furthest from the defect are aligned with the perfect cell's. The O is the hydroxyl's, or at a vacancy the one within 4 Å whose level the vacancy changes most, up or down. It's compared with the O at the same site of the perfect film. A film's spectrum would be the mean over all its O. The initial-state shifts aren't corrected for the charged defect's periodic images or background. In, Ga and Zn count as bonded to O within 2.65, 2.35 and 2.5 Å, and to H within 2.45, 2.2 and 2.25, and H to O within 1.3.", "film's_making": "The film is modelled by 7 cubic, periodic and stoichiometric cells of 174 atoms, with no surface and no hydrogen of their own. A learned potential cooled each from a melt, at 10 K/ps from 1,900 to 700 K, at no pressure. 1 more of this film's cells was dropped for beginning to crystallise. r²SCAN relaxed the cells to zero pressure, though a cube keeps a shear stress of about 1 GPa, and aged them: it put a vacancy (neutral, and +2) or a proton at each O, or a hydride beside each metal atom, relaxed, undid that and relaxed again, and kept any form that was over 0.04 eV lower with no O–O or metal–metal bond. A wider search can still find lower ones. A sputtered or ALD film isn't made so, and its structure may differ.", "known_errors": "At three sites in r²SCAN with a whole hole, a 3×3×3 mesh in place of the four k-points changed the cross-section by 1% on average, and moved the edge and peaks by at most 0.1 eV, though a faint peak can come or go. No larger cell was tried, and no second code has repeated a spectrum.", "lab_check": "Six measured peaks of crystalline β-Ga₂O₃, In₂O₃ and Mg(OH)₂ were compared with our nearest ones. On the scale that we had fixed beforehand, from the highest peaks of ZnO and MgO, r²SCAN's with a whole hole were 1.0 eV off on average, or 30% of the peaks' spacing, which misses our bar of 15%. That matched different peaks of MgO, so after seeing the spectra we set the scale here on ZnO alone. On it the miss is 0.5 eV (15%) with a whole hole in either functional, which is no fresh test. Half a hole does as well on the oxides, but gives no separate first peak in the hydroxide. The heights weren't checked, and we found no measured spectrum of a film like these or of a defect.", "series": "O K edges: added H atoms in amorphous In–Ga–Zn oxide (In:Ga:Zn = 4:1:1)", "cell": {"name": "cell 6, site 173, from a later search", "atoms_with_no_defect": "In48 Ga12 Zn12 O102", "side_Å": 13.17, "film's_density_g/cm³": 6.37}, "charge": "+1", "hydrogen_is": "a hydroxyl", "atoms_within_4_Å_of_the_defect_or_described_below,_by_their_numbers_in_this_cell,_xyz_in_Å": "H 174: 0.00 0.00 0.00; O 130: 0.97 -0.14 0.12; O 114: -1.59 0.48 -0.52; O 79: -1.02 -2.30 -0.67; Ga 58: 2.08 1.48 0.91; Ga 51: -2.42 -1.20 -0.25; In 16: 2.14 -0.70 -1.65; In 37: -0.93 1.08 -2.41; O 98: 0.43 -0.58 -2.88; In 35: 1.93 -1.67 1.52; Zn 70: -1.01 -0.48 2.86; O 173: -2.61 -0.67 1.55; O 163: 0.80 2.80 1.22; O 120: 0.40 2.52 -1.87; O 127: 2.29 0.30 2.30; O 104: 0.23 -1.97 2.66; In 42: -2.89 1.53 0.70; O 154: 3.05 1.16 -0.78; O 131: 3.21 -1.92 -0.23; In 41: -0.62 -2.47 -2.84; O 152: -0.47 1.17 3.63; Zn 66: 0.42 3.82 -0.46", "O": "atom 130", "is": "a hydroxyl's O", "neighbours_(and_how_many_O_each_metal_has)": "Ga at 2.12 Å (5 O), In at 2.19 Å (6 O), In at 2.29 Å (6 O); H at 0.986 Å", "from_the_defect_Å": 0.99, "in_the_perfect_film": "Ga at 1.84 Å (5 O), In at 2.09 Å (5 O), In at 2.17 Å (6 O)", "moved_from_there_Å": 0.49, "initial-state_shift_in_r²SCAN_eV": 0.47, "of_which_the_change_from_the_perfect_film_eV": 0.74, "absorption_in_the_perfect_film": {"cross-section_in_Mb_at_every_0.5_eV_from_528_eV": {"r²SCAN, whole hole": "0.00 0.00 0.00 0.00 0.01 0.02 0.07 0.17 0.33 0.59 0.98 1.21 1.10 0.77 0.54 0.52 0.59 0.61 0.62 0.66 0.71 0.72 0.74 0.72 0.61 0.51 0.48 0.47 0.42 0.38 0.33 0.28 0.27 0.30 0.34 0.38 0.40 0.38 0.38 0.38 0.39", "r²SCAN, half a hole": "0.00 0.00 0.00 0.01 0.02 0.05 0.11 0.19 0.31 0.51 0.80 1.11 1.22 0.94 0.69 0.70 0.74 0.73 0.72 0.73 0.78 0.86 0.93 0.88 0.75 0.68 0.66 0.62 0.57 0.49 0.39 0.33 0.34 0.37 0.42 0.44 0.43 0.42 0.41 0.42 0.44", "LAK, whole hole": "0.00 0.00 0.00 0.00 0.01 0.02 0.07 0.17 0.34 0.60 0.99 1.21 1.10 0.77 0.54 0.51 0.55 0.58 0.59 0.64 0.69 0.70 0.70 0.68 0.58 0.50 0.48 0.46 0.41 0.36 0.32 0.28 0.27 0.29 0.34 0.38 0.40 0.38 0.37 0.37 0.39"}, "peaks_in_eV_(and_Mb)": {"r²SCAN, whole hole": "533.6 (1.21), 539.1 (0.75)", "r²SCAN, half a hole": "533.9 (1.24), 539.1 (0.93)", "LAK, whole hole": "533.5 (1.21), 539.1 (0.70)"}, "edge_eV": {"r²SCAN, whole hole": 531.78, "r²SCAN, half a hole": 531.78, "LAK, whole hole": 531.76}, "mean_energy_eV": {"r²SCAN, whole hole": 538.45, "r²SCAN, half a hole": 538.67, "LAK, whole hole": 538.42}}, "absorption_with_the_defect": {"cross-section_in_Mb_at_every_0.5_eV_from_528_eV": {"r²SCAN, whole hole": "0.00 0.00 0.00 0.00 0.00 0.00 0.00 0.01 0.03 0.07 0.16 0.30 0.49 0.71 0.78 0.72 0.72 0.71 0.69 0.76 0.85 1.00 1.20 1.24 1.09 0.94 0.93 0.93 0.77 0.60 0.47 0.36 0.31 0.28 0.29 0.31 0.32 0.33 0.35 0.35 0.34", "r²SCAN, half a hole": "0.00 0.00 0.00 0.00 0.00 0.00 0.01 0.02 0.05 0.11 0.19 0.30 0.48 0.68 0.72 0.69 0.65 0.56 0.50 0.51 0.59 0.74 0.96 1.17 1.21 1.12 1.16 1.33 1.35 1.16 0.86 0.61 0.46 0.40 0.38 0.39 0.40 0.41 0.42 0.40 0.39", "LAK, whole hole": "0.00 0.00 0.00 0.00 0.00 0.00 0.00 0.01 0.02 0.06 0.14 0.27 0.44 0.67 0.81 0.78 0.78 0.75 0.70 0.77 0.84 0.96 1.13 1.19 1.06 0.88 0.85 0.87 0.76 0.61 0.50 0.39 0.32 0.29 0.30 0.31 0.32 0.33 0.34 0.35 0.33"}, "peaks_in_eV_(and_Mb)": {"r²SCAN, whole hole": "534.9 (0.79), 539.3 (1.26)", "r²SCAN, half a hole": "534.8 (0.72), 539.8 (1.22), 541.8 (1.37)", "LAK, whole hole": "535.1 (0.81), 539.4 (1.19)"}, "edge_eV": {"r²SCAN, whole hole": 533.35, "r²SCAN, half a hole": 533.29, "LAK, whole hole": 533.45}, "mean_energy_eV": {"r²SCAN, whole hole": 539.62, "r²SCAN, half a hole": 540.24, "LAK, whole hole": 539.63}}, "change_from_the_perfect_film_eV": {"edge": {"r²SCAN, whole hole": 1.57, "r²SCAN, half a hole": 1.52, "LAK, whole hole": 1.69}, "mean energy": {"r²SCAN, whole hole": 1.17, "r²SCAN, half a hole": 1.57, "LAK, whole hole": 1.21}}, "run_times": ["r²SCAN ground state, with core levels and field gradients, in VASP, 2 runs (174 to 175 atoms): 809 to 996 s each on 16 vCPUs (AMD EPYC, Intel Xeon).", "r²SCAN single point with a core hole, and its absorption at that density, in VASP, 2 runs (174 to 175 atoms): 2,216 to 2,333 s each on 16 vCPUs (Intel Xeon).", "r²SCAN single point with half a core hole, and its absorption at that density, in VASP, 2 runs (174 to 175 atoms): 2,439 to 2,479 s each on 16 vCPUs (AMD EPYC).", "LAK single point with a core hole, and its absorption at that density, in VASP, 2 runs (174 to 175 atoms): 2,537 to 2,575 s each on 16 vCPUs (Intel Xeon).", "LAK ground state, with core levels and field gradients, in VASP, 2 runs (174 to 175 atoms): 721 to 1,045 s each on 16 vCPUs (AMD EPYC, Intel Xeon)."]}